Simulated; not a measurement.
{"material": "amorphous SiO₂/largely crystalline HfO₂ with an oxide layer of 50% Ce and 50% In", "family": "dipole layers between amorphous silica and largely crystalline hafnia", "design": {"dopant": "Ce", "codopant": "In", "share": 50}, "added_cations_1e14_per_cm2": {"Ce": 3.63, "In": 3.63}, "method": "Learned potentials made this structure. NEP89 quenched the two films, and PET-MAD relaxed them, and then, with every mass set to 25 u, melted the middle of the stack at 5000 K, held it at 3200 K for 4.5 ps, cooled it to 1400 K in 9 ps and then to 100 K, and relaxed it. r²SCAN at 500 eV (PAW, Γ point, dipole correction) then relaxed it for up to 12 steps, towards 0.12 eV/Å. Atoms tagged 0 stayed where the potentials put them, and those tagged 2 moved as one body. The undoped stacks' and crystalline oxides' values were calculated beforehand in the DFT code, with the same PAW files. A threshold shift is the vacuum step of a blank, which is the same stack with a layer of HfO₂, less this stack's.", "check_against_measurements": "This method missed its check: for six elements, differences between mean shifts were 0.32 V off, where 0.25 was allowed and predicting no change gives 0.44. That supports a large change's direction, and not its size. The other quantities are unchecked. No measured shift was compared for Ce. No measured shift was compared for In.", "limits": "There is no silicon channel, gate metal or fixed charge, and the layer was put at the interface by hand. The potentials have no explicit long-range electrostatics. PET-MAD's energies favour large dipoles more than r²SCAN's do, so it probably exaggerates differences between layers. The slab's free faces can set its gap. The melt's height is fixed by an assumed volume for each oxide, which the added thickness mostly repeats.", "note": "This is one small glass. Its step scatters from glass to glass by 0.6 to 1.2 V, depending on the layer, so only the mean of many is a prediction. A state's shares are as the DFT code divides it among the atoms, and another division would give other shares.", "zero_of_the_shifts": "The blank only adds HfO₂ to HfO₂, which should shift nothing, yet its vacuum step lies 0.26 ± 0.05 V from that of the stack with no layer, for an unknown cause. So the zero of these shifts is unsure by about that much, and those from the blank were mostly more negative than the measured ones.", "threshold_shift_of_all_cells_V": {"mean": -0.339, "standard_error": 0.061, "cells": 121, "mean_from_the_stack_with_no_layer": -0.083}, "r2SCAN": {"vacuum_step_hafnia_less_silica_eV": -1.432, "slab_gap_eV": 1.44, "highest_filled_state_shares": {"O": 0.92, "Si": 0.0, "Hf": 0.03, "Ce": 0.04, "In": 0.0}, "lowest_empty_state_shares": {"O": 0.04, "Si": 0.0, "Hf": 0.0, "Ce": 0.96, "In": 0.0}, "threshold_shift_V": -0.212, "largest_force_left_eV_per_angstrom": 0.482, "dopants": {"Ce": {"effective_coordination_number": 5.51, "oxygen_bond_angstrom": 2.275, "share_of_its_oxygens_on_Si": 0.26, "share_of_its_oxygens_on_Hf": 0.65}, "In": {"effective_coordination_number": 4.49, "oxygen_bond_angstrom": 2.113, "share_of_its_oxygens_on_Si": 0.47, "share_of_its_oxygens_on_Hf": 0.41}}, "Si_O_Si_bridges": 42, "oxygens_on_one_Si": 12, "O_O_bonds": 0}, "structure_from_the_learned_potentials": {"cell_angstrom": [10.5, 10.5, 29.0], "elements": "O O O O O O Si Si Si O O O Si O Si Si Si Si O O O O O Si O O O Si O O Si O O O Si O O O Si O O Si O O O O O Si Si O Si O O O O O Si O O Si O Si O Si Si Si O O Si O O O O Hf Hf O Hf Hf O O Hf O O O Hf O O O O O O O Hf O Hf O O O O O Hf Hf O O O Hf Hf Hf O Hf O Hf O O O Hf O Hf O O O O O Hf O O O O O Hf O O Hf O Hf O O O Hf O O Hf Hf O Ce O O In O O O O Ce Ce O In In Ce O O O O O In O O", "tags": "1100110000001101000110000111010110110110110000010000101110000101010101111222211212222121212221212122212221121111211212122121111222121111111122121111111111111111111111", "positions_angstrom": [[0.92, 5.915, 11.927], [3.323, 5.746, 10.778], [2.245, 6.961, 5.927], [9.739, 0.756, 5.14], [10.026, 1.452, 10.086], [5.815, 10.018, 10.557], [4.377, 3.445, 6.708], [8.325, 4.834, 6.489], [2.793, 5.748, 6.855], [3.972, 4.904, 6.076], [1.731, 2.239, 8.779], [9.006, 8.667, 5.468], [3.359, 1.57, 11.563], [9.578, 10.118, 16.242], [6.05, 4.673, 8.717], [6.38, 10.345, 9.082], [5.438, 9.182, 6.545], [8.047, 7.608, 6.265], [8.058, 1.578, 6.911], [1.848, 2.129, 11.398], [3.947, 8.116, 10.208], [2.16, 9.079, 7.678], [0.265, 2.458, 6.717], [9.608, 6.411, 8.5], [4.755, 3.789, 8.269], [6.664, 3.923, 10.007], [2.987, 6.904, 13.313], [9.374, 10.442, 10.227], [3.973, 8.956, 5.869], [9.279, 4.55, 12.229], [6.451, 1.424, 6.789], [7.149, 1.853, 11.423], [9.017, 3.458, 16.649], [10.213, 9.863, 7.348], [10.244, 5.114, 11.083], [0.392, 3.931, 10.216], [1.187, 9.284, 5.27], [5.566, 6.118, 9.322], [4.663, 10.393, 13.681], [9.506, 5.06, 7.601], [9.446, 6.103, 10.075], [2.553, 5.805, 12.202], [5.422, 9.258, 8.188], [1.712, 4.614, 7.327], [3.032, 2.526, 6.595], [6.487, 8.022, 6.138], [5.645, 2.652, 6.077], [4.05, 6.624, 9.61], [9.346, 2.083, 6.051], [3.34, 6.514, 8.168], [2.411, 8.58, 6.142], [6.914, 4.845, 7.336], [4.542, 2.543, 11.056], [8.411, 7.38, 7.874], [0.135, 9.464, 9.748], [8.012, 10.262, 9.262], [0.845, 2.376, 10.135], [0.404, 7.352, 8.271], [8.251, 6.157, 5.552], [1.647, 2.975, 7.349], [6.047, 0.08, 5.985], [10.397, 8.702, 16.469], [5.942, 1.275, 8.322], [6.104, 3.032, 11.286], [10.173, 9.781, 5.727], [4.367, 9.442, 10.985], [8.738, 3.546, 5.567], [3.324, 0.158, 10.741], [0.667, 8.96, 8.292], [6.069, 3.953, 12.647], [7.723, 0.886, 19.568], [3.676, 1.171, 13.153], [5.924, 6.365, 13.735], [2.042, 4.23, 22.327], [9.039, 4.224, 22.333], [0.29, 0.088, 22.036], [0.296, 6.813, 23.428], [7.429, 7.508, 19.658], [5.438, 9.194, 20.2], [7.293, 5.339, 22.048], [8.822, 10.285, 18.342], [7.293, 0.09, 22.042], [5.545, 5.669, 23.86], [0.275, 2.81, 21.844], [3.792, 1.56, 23.428], [9.286, 6.686, 19.867], [2.04, 0.42, 23.845], [2.077, 4.005, 20.303], [5.539, 2.858, 23.813], [2.014, 9.206, 20.192], [2.05, 8.113, 23.792], [3.809, 8.062, 21.84], [0.286, 1.561, 23.427], [6.164, 0.283, 13.941], [3.8, 6.815, 23.428], [0.451, 5.545, 16.208], [9.046, 8.11, 23.805], [3.658, 9.315, 18.173], [2.046, 5.673, 23.851], [2.034, 2.86, 23.794], [5.546, 9.475, 22.324], [0.328, 7.832, 19.767], [9.042, 0.415, 23.853], [3.795, 0.09, 22.034], [5.55, 8.111, 23.803], [7.209, 2.748, 19.809], [2.08, 0.114, 18.397], [5.545, 4.224, 22.336], [2.62, 4.129, 15.665], [3.718, 2.838, 19.638], [8.524, 1.837, 14.655], [5.733, 5.063, 18.071], [5.537, 0.415, 23.851], [7.324, 0.75, 17.088], [3.683, 1.482, 17.852], [7.289, 1.561, 23.435], [3.802, 4.336, 18.176], [9.041, 9.474, 22.326], [0.416, 9.099, 18.06], [9.048, 5.668, 23.857], [3.8, 2.811, 21.847], [9.343, 7.517, 16.744], [3.797, 5.337, 22.043], [10.013, 1.709, 16.136], [4.453, 9.2, 12.589], [5.578, 4.109, 20.167], [7.558, 5.94, 18.276], [9.033, 2.858, 23.811], [7.288, 2.808, 21.85], [2.044, 9.479, 22.32], [9.191, 9.222, 20.115], [0.292, 5.336, 22.042], [3.794, 7.993, 19.687], [10.19, 1.353, 18.354], [0.412, 2.901, 19.637], [9.032, 3.642, 20.115], [5.294, 1.555, 19.943], [6.514, 4.968, 16.121], [2.145, 5.301, 17.414], [7.287, 8.887, 18.272], [0.29, 8.061, 21.843], [7.298, 6.815, 23.435], [8.779, 5.547, 16.598], [7.299, 8.059, 21.845], [3.037, 1.976, 15.611], [1.101, 8.401, 15.498], [1.484, 0.798, 16.57], [7.565, 5.305, 13.1], [5.35, 6.75, 19.274], [4.997, 2.778, 15.312], [1.004, 3.784, 18.0], [6.465, 3.169, 17.992], [0.609, 4.565, 14.323], [4.635, 5.06, 14.561], [2.023, 1.52, 19.792], [7.001, 2.593, 15.994], [7.895, 0.787, 12.972], [5.674, 0.132, 18.425], [8.905, 5.493, 14.627], [2.709, 4.431, 13.055], [2.03, 6.797, 18.949], [3.89, 9.954, 15.056], [0.746, 2.497, 14.768], [3.036, 8.074, 15.058], [9.05, 10.129, 11.768], [3.649, 6.47, 16.239]]}, "structure_after_r2SCAN": {"cell_angstrom": [10.5, 10.5, 29.0], "elements": "O O O O O O Si Si Si O O O Si O Si Si Si Si O O O O O Si O O O Si O O Si O O O Si O O O Si O O Si O O O O O Si Si O Si O O O O O Si O O Si O Si O Si Si Si O O Si O O O O Hf Hf O Hf Hf O O Hf O O O Hf O O O O O O O Hf O Hf O O O O O Hf Hf O O O Hf Hf Hf O Hf O Hf O O O Hf O Hf O O O O O Hf O O O O O Hf O O Hf O Hf O O O Hf O O Hf Hf O Ce O O In O O O O Ce Ce O In In Ce O O O O O In O O", "tags": "1100110000001101000110000111010110110110110000010000101110000101010101111222211212222121212221212122212221121111211212122121111222121111111122121111111111111111111111", "positions_angstrom": [[0.898, 5.87, 11.904], [3.306, 5.8, 10.759], [2.245, 6.961, 5.927], [9.739, 0.756, 5.14], [9.962, 1.426, 10.028], [5.818, 9.987, 10.548], [4.377, 3.445, 6.708], [8.325, 4.834, 6.489], [2.793, 5.748, 6.855], [3.972, 4.904, 6.076], [1.731, 2.239, 8.779], [9.006, 8.667, 5.468], [3.232, 1.477, 11.563], [9.251, 9.791, 15.668], [6.05, 4.673, 8.717], [6.375, 10.338, 9.071], [5.438, 9.182, 6.545], [8.047, 7.608, 6.265], [8.058, 1.578, 6.911], [1.733, 2.039, 11.374], [3.945, 8.132, 10.12], [2.16, 9.079, 7.678], [0.265, 2.458, 6.717], [9.608, 6.411, 8.5], [4.755, 3.789, 8.269], [6.572, 3.937, 10.068], [2.904, 6.703, 13.454], [9.345, 10.4, 10.157], [3.973, 8.956, 5.869], [9.282, 4.509, 12.167], [6.451, 1.424, 6.789], [7.076, 1.696, 11.165], [8.605, 3.136, 16.456], [10.213, 9.863, 7.348], [10.242, 5.078, 11.028], [0.374, 3.909, 10.149], [1.187, 9.284, 5.27], [5.581, 6.129, 9.298], [4.417, 10.267, 13.669], [9.506, 5.06, 7.601], [9.439, 6.1, 10.068], [2.528, 5.743, 12.172], [5.422, 9.258, 8.188], [1.712, 4.614, 7.327], [3.032, 2.526, 6.595], [6.487, 8.022, 6.138], [5.645, 2.652, 6.077], [4.066, 6.632, 9.589], [9.346, 2.083, 6.051], [3.34, 6.514, 8.168], [2.411, 8.58, 6.142], [6.914, 4.845, 7.336], [4.454, 2.439, 11.12], [8.411, 7.38, 7.874], [0.15, 9.464, 9.741], [8.004, 10.206, 9.18], [0.787, 2.339, 10.092], [0.404, 7.352, 8.271], [8.251, 6.157, 5.552], [1.647, 2.975, 7.349], [6.047, 0.08, 5.985], [9.957, 8.316, 15.938], [5.942, 1.275, 8.322], [6.036, 2.889, 11.247], [10.173, 9.781, 5.727], [4.353, 9.421, 10.936], [8.738, 3.546, 5.567], [3.289, 0.109, 10.682], [0.667, 8.96, 8.292], [6.137, 3.627, 12.71], [7.332, 0.607, 18.802], [3.355, 0.978, 13.151], [5.812, 6.248, 13.155], [1.514, 3.911, 21.708], [8.511, 3.905, 21.714], [-0.238, -0.231, 21.416], [-0.233, 6.494, 22.81], [6.978, 7.095, 19.179], [4.772, 8.962, 19.576], [6.765, 5.02, 21.429], [8.252, 9.809, 17.642], [6.765, -0.229, 21.423], [5.016, 5.35, 23.24], [-0.254, 2.491, 21.225], [3.263, 1.241, 22.809], [8.871, 6.27, 19.191], [1.512, 0.101, 23.226], [1.462, 3.768, 19.493], [5.011, 2.539, 23.194], [1.52, 8.921, 19.6], [1.522, 7.794, 23.172], [3.281, 7.743, 21.221], [-0.242, 1.242, 22.808], [5.849, 0.476, 13.847], [3.272, 6.496, 22.809], [-0.068, 5.301, 16.517], [8.518, 7.792, 23.186], [2.989, 8.806, 17.46], [1.518, 5.354, 23.232], [1.505, 2.541, 23.175], [5.017, 9.156, 21.705], [-0.158, 7.498, 19.187], [8.514, 0.096, 23.234], [3.266, -0.229, 21.414], [5.022, 7.792, 23.184], [6.703, 2.43, 19.13], [1.471, -0.203, 17.881], [5.017, 3.905, 21.717], [2.123, 4.393, 15.383], [3.294, 2.32, 19.124], [8.276, 1.621, 14.366], [5.076, 4.85, 17.552], [5.008, 0.096, 23.232], [6.739, 0.196, 16.436], [3.174, 0.991, 17.443], [6.761, 1.242, 22.816], [3.353, 3.644, 17.577], [8.513, 9.155, 21.707], [0.037, 8.692, 17.484], [8.52, 5.349, 23.238], [3.271, 2.492, 21.228], [8.743, 7.32, 16.337], [3.269, 5.018, 21.424], [9.776, 1.58, 15.764], [4.425, 9.12, 12.524], [5.014, 3.743, 19.576], [6.969, 5.399, 18.041], [8.504, 2.539, 23.192], [6.759, 2.489, 21.231], [1.515, 9.16, 21.701], [8.649, 8.817, 19.494], [-0.237, 5.017, 21.423], [3.285, 7.604, 19.095], [9.856, 0.768, 17.88], [-0.12, 2.439, 19.042], [8.56, 3.28, 19.522], [4.919, 1.188, 19.35], [6.172, 4.96, 15.724], [1.647, 4.783, 17.44], [6.691, 8.452, 17.782], [-0.239, 7.742, 21.224], [6.769, 6.496, 22.816], [8.34, 5.201, 16.508], [6.771, 7.74, 21.226], [2.543, 2.11, 15.45], [0.711, 7.713, 15.104], [1.141, 0.476, 15.931], [7.493, 5.178, 12.877], [4.891, 6.412, 18.96], [4.518, 2.768, 15.01], [0.72, 2.876, 17.22], [5.974, 2.885, 17.335], [0.343, 4.785, 14.269], [4.55, 4.976, 14.19], [1.516, 1.159, 19.377], [6.529, 2.106, 15.443], [7.632, 0.546, 12.731], [5.112, -0.317, 17.756], [8.724, 5.268, 14.525], [2.786, 4.283, 12.822], [1.578, 6.416, 18.718], [3.816, 9.658, 15.032], [0.429, 2.634, 14.468], [2.796, 7.83, 15.393], [8.981, 10.001, 11.67], [3.615, 6.136, 16.572]]}, "run_times": ["melt and quench of 2 cells with the learned potential PET-MAD, 64 runs (166 atoms): 2,064 to 6,425 s each on 4 vCPUs (AMD EPYC, Intel Xeon).", "r²SCAN relaxation, 127 runs (166 atoms): 439 to 4,465 s each on 16 vCPUs (AMD EPYC, Intel Xeon).", "HSE06 single point, 4 runs (166 atoms): 802 to 1,595 s each on 16 vCPUs (AMD EPYC, Intel Xeon).", "r²SCAN relaxation, with no result as it passed its time limit: 21,604 s on 16 vCPUs (AMD EPYC)."]}